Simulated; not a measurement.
{"formula": "MgCd4Se5", "space_group": "I-4", "property": "point defect", "of": {"defect": "Cd on Mg's site"}, "method": {"name": "r²SCAN+rVV10 supercell at one k-point, searched from several starting structures in PBEsol, corrected for its size, and set against HSE06's band edges", "program": "VASP 6.6.1, with our DFT code for the band edges and the permittivity, and pydefect 0.10.1 for the correction"}, "notes": ["Charges from +2 to −2 were calculated, in a supercell of 50 atoms whose images lie 9.6 Å apart. There, at one mean-value k-point, away from Γ, VASP relaxed 16 defect structures with PBEsol, and then, with r²SCAN+rVV10, the best at each charge that the defect held. A relaxation stops, often at its first step in the second functional, once it is predicted to gain under 4 meV more in the first or 8 meV in the second, and that gain is counted. One that runs out of steps may have up to 50 meV left. The size correction (after Kumagai and Oba) uses a static permittivity of 9.0.", "An electron that might trap itself beside it wasn't sought. Only the nearest neighbours are listed, so longer bonds may be left out.", "The remaining notes are on the crystal's structure and ground state.", "The gap in r²SCAN+rVV10 is typically 20 to 30% too narrow, by our tests."], "values": {"host_band_gap_eV": 1.94, "stable_charges": [0], "transition_levels": [], "formation_energy_with_fermi_level_at_valence_band_top_eV": {"+2": 0.76, "0": -0.01}, "formation_energy_with_fermi_level_in_mid_gap_eV": -0.01, "growth_for_these_energies": {"favours_the_defect": "most", "chemical_potentials_from_elements_at_0_K_eV": {"Cd": 0.0, "Mg": -1.49}, "in_equilibrium_with": ["the phases into which the crystal would decompose, in its place", "solid CdSe from the Materials Project", "solid MgSe from the Materials Project"]}}, "structure": {"cell": {"a": 9.589, "c": 6.065}, "sites": [["Mg", "2a", 0, 0, 0], ["Cd", "8g", 0.1003, 0.2984, 0.5008], ["Se", "2c", 0, 0.5, 0.25], ["Se", "8g", 0.0973, 0.8044, 0.757]], "relaxed_in": "r²SCAN+rVV10", "starting_structure": "a calculated one, made by putting other elements into a structure from the Materials Project or the Crystallography Open Database and relaxing it with the learned potential PET-OMat"}, "ground_state": {"method": "r²SCAN+rVV10", "program": "our DFT code", "energy_above_hull_meV_per_atom": 6, "magnetic_order": "none"}, "notes_on_the_results": {"notes": ["Aligned by the mean electrostatic potential, HSE06's valence-band top lies 0.28 eV below r²SCAN+rVV10's, and its conduction-band bottom 0.21 eV above r²SCAN+rVV10's, whose gap is 1.44 eV with the supercell's settings. Unless it is said below, a deep level stays put while those edges move, so its depth changes by that edge's shift.", "The defect is neutral at every Fermi level, with no level in the gap. No positive state was found to be stable in the gap (though the crossing (+2/0) lies only 0.38 eV inside the valence band).", "At a charge of 0, it has 4 Se at 2.64 Å, where Mg had 4 Se at 2.56 Å.", "At a charge of +2 it or the atoms near it can rearrange, but the best such structure that was found misses being stable by 0.77 eV where it comes nearest: it has 4 Se at 2.53 to 2.78 Å, where Mg had 4 Se at 2.56 Å, and lies 0.7 Å off the site, and 2 Se atoms have moved 0.9 Å off their sites, and two Se have formed a bond of 2.45 Å.", "These energies put the crystal 6 meV per atom above its competing phases of other formulas, which is within the functional's error, so it is taken as level with them, which narrows the chemical potentials' range or fixes them.", "When neutral it costs about nothing, so it mixes freely with the host."], "on_the_method": {"known_error": "This sort of defect wasn't checked systematically, but donors' levels deeper than 0.1 eV were 0.4 eV from measured ones on average, and anion vacancies' 0.6 eV; formation energies were 0.5 eV off for Schottky and Frenkel pairs, nearly all in halides, and a like calculation of neutral oxygen vacancies was 0.8 eV off."}}, "run_times": {"this_property": ["Our DFT code, r²SCAN single point, 2 runs (10 atoms): 7 s (32 k-points) and 14 s (160 k-points) on 4 vCPUs (AMD EPYC).", "Our DFT code, r²SCAN single point with band energies, 2 runs (10 atoms, 32 k-points): 7 s (bands at 3 k-points) and 23 s (bands at 45 k-points) on 4 vCPUs (AMD EPYC).", "Our DFT code, HSE06 single point (10 atoms, 45 k-points): 44 s on 16 vCPUs (Intel Xeon).", "Our DFT code, r²SCAN single point with band energies (10 atoms, 81 k-points, bands at 4 k-points): 11 s on 4 vCPUs (AMD EPYC).", "Our DFT code, r²SCAN DFPT Γ-point phonons, permittivity and Born charges with their ground state (10 atoms, 48 k-points, 192-point k-mesh for the density and further k-points of its own for the field's response): 6.6 min on 4 vCPUs (Intel Xeon Platinum 8488C).", "pydefect, finite-size charge corrections, 13 runs: 2 s each on 4 vCPUs, summing to 26 s.", "Its runs, timed or not, include those on the perfect crystal, and any on an element, but not those behind its hull of competing phases."]}}